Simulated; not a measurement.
{"formula": "La2Ti2O5Se2", "space_group": "C2/m", "property": "lattice thermal conductivity", "of": {"temperature_K": 300}, "method": {"name": "the phonons' Boltzmann equation with three-phonon, four-phonon and isotope scattering, and wave-like tunnelling between branches, on forces from r²SCAN", "program": "The DFT code, phono3py 4.13 and FourPhonon 1.3, with our own scripts for the force constants", "known_error": "In our test of r²SCAN near 300 K on 7 crystals with such strongly damped phonons, it was typically a factor of 1.4 from the measured value, and mostly too low."}, "notes": ["The crystal is taken as perfectly ordered, and any mixing of its elements on one kind of site, as in a solid solution, would usually lower the conductivity, and greatly if their masses differ widely.", "The conductivity is a mean over directions, for the perfect lattice as it is at 0 K, whether or not that survives to this temperature.", "The force constants were fitted to the forces in 128 randomly displaced supercells, with Born charges found by perturbation theory with r²SCAN.", "The strongest bonds set the cubic forces' share, which says little of a loosely held atom.", "The carriers' medians are weighted by the heat that each mode carries, and that of the free path needn't be the product of the other two. These medians follow whichever modes still carry the heat, so more scattering can raise them.", "The carriers' speed along a direction is only its part that way, and the figures that name no direction are of the mean.", "Branches are counted from the lowest at each wavevector.", "The phonons' mesh has 810 wavevectors, and a listed mode's share of the heat is that of all its equivalent wavevectors together. The modes nearest Γ also stand for the longer waves that the mesh misses, so their shares, and those of the lowest frequencies, depend on the mesh.", "Tunnelling between branches is in the conductivity, and is left out of the shares of the heat and of the medians.", "Wavevectors q are in the reciprocal axes of the conventional cell."], "caution": "Some of these results are doubtful; see the notes after them.", "values": {"conductivity_W_per_m_K": 3.6, "conductivity_by_axis_W_per_m_K": {"a": 4.2, "b": 4.4, "c": 2.2}, "principal_conductivities_W_per_m_K": [2.1, 4.2, 4.4], "isotopically_pure_conductivity_W_per_m_K": 3.6, "conductivity_in_100_nm_grains_W_per_m_K": 2.7, "conductivity_by_axis_within_one_100_nm_grain_W_per_m_K": {"a": 3.4, "b": 3.5, "c": 1.3}, "frequency_below_which_heat_is_carried_in_100_nm_grains_cm-1": {"50%": 78, "90%": 286}, "percent_of_heat_by_the_lowest_three_branches_in_100_nm_grains": 44, "lattice_thermal_diffusivity_mm2_per_s": 1.7, "isochoric_heat_capacity_MJ_per_m3_K": 2.03, "heat_carriers": {"median_free_path_nm": 15, "median_speed_km_per_s": 2.7, "median_lifetime_ps": 5.0, "percent_of_heat_capacity_that_carries_half_the_heat": 1.4}, "heat_carriers_along_the_best_direction": {"median_speed_km_per_s": 2.2, "median_lifetime_ps": 4.3, "percent_of_heat_capacity_that_carries_half_the_heat": 1.2}, "heat_carriers_along_the_worst_direction": {"median_speed_km_per_s": 2.2, "median_lifetime_ps": 33, "percent_of_heat_capacity_that_carries_half_the_heat": 0.04}, "frequency_below_which_heat_is_carried_cm-1": {"50%": 59, "90%": 196}, "percent_of_heat_by_frequency_cm-1": {"0 to 50": 42, "50 to 100": 32, "100 to 150": 9, "150 to 200": 7, "200 to 250": 2, "250 to 300": 1, "300 to 350": 2, "over 350": 5}, "percent_of_heat_by_branch": {"1": 16, "2": 25, "3": 15, "4": 10, "5": 10, "6": 5, "7 to 33": 19}, "modes_that_carry_the_most_heat": [{"branch": 2, "at": "q = (0, 0, 1/5)", "equivalent_wavevectors": 2, "frequency_cm-1": 15, "speed_km_per_s": 2.7, "lifetime_ps": 220, "percent_of_heat": 4.2}, {"branch": 1, "at": "q = (0, 0, 1/5)", "equivalent_wavevectors": 2, "frequency_cm-1": 15, "speed_km_per_s": 2.7, "lifetime_ps": 200, "percent_of_heat": 3.8}, {"branch": 2, "at": "q = (0, 1/9, 0)", "equivalent_wavevectors": 2, "frequency_cm-1": 19, "speed_km_per_s": 2.9, "lifetime_ps": 120, "percent_of_heat": 3.4}, {"branch": 2, "at": "q = (1/9, 0, 0)", "equivalent_wavevectors": 2, "frequency_cm-1": 18, "speed_km_per_s": 2.8, "lifetime_ps": 95, "percent_of_heat": 2.6}, {"branch": 2, "at": "q = (1/9, 1/9, 0)", "equivalent_wavevectors": 4, "frequency_cm-1": 40, "speed_km_per_s": 4.2, "lifetime_ps": 23, "percent_of_heat": 2.2}, {"branch": 2, "at": "q = (1/9, 1/9, −1/5)", "equivalent_wavevectors": 4, "frequency_cm-1": 42, "speed_km_per_s": 4.0, "lifetime_ps": 24, "percent_of_heat": 2.0}, {"branch": 1, "at": "q = (1/9, 1/9, 0)", "equivalent_wavevectors": 4, "frequency_cm-1": 25, "speed_km_per_s": 2.9, "lifetime_ps": 38, "percent_of_heat": 1.8}, {"branch": 3, "at": "q = (0, 1/9, 0)", "equivalent_wavevectors": 2, "frequency_cm-1": 41, "speed_km_per_s": 5.8, "lifetime_ps": 12, "percent_of_heat": 1.4}], "heat_capacity_weighted_anharmonic_linewidth_percent_of_frequency": 4.2, "cubic_forces_at_classical_thermal_displacements_percent_of_harmonic": 16, "four_phonon_percent_of_heat_carrying_phonons_scattering": 13, "tunnelling_percent_of_conductivity": 11}, "structure": {"cell": {"a": 5.594, "b": 5.588, "c": 12.422, "beta": 102.67}, "sites": [["La", "4i", 0.3429, 0, 0.6853], ["Ti", "4i", 0.0549, 0, 0.1478], ["O", "2a", 0, 0, 0], ["O", "8j", 0.1499, 0.246, 0.8184], ["Se", "4i", 0.2013, 0, 0.4019]], "relaxed_in": "r²SCAN", "starting_structure": "a calculated one from the Alexandria database"}, "ground_state": {"method": "r²SCAN", "program": "dft", "energy_above_hull_meV_per_atom": 42, "magnetic_order": "none"}, "notes_on_the_results": {"notes": ["The direction of the lowest principal value lies along the normal to a and b.", "The conductivity would be 14% higher without four-phonon scattering, and 1% lower in the relaxation-time approximation.", "Our own correction for the longest sound waves, which phono3py's mesh samples poorly, gives 10% of the conductivity.", "The grains' walls are taken to scatter every phonon. The conductivity in grains includes 0.40 W/(m K) of tunnelling, which was calculated again with the walls' scattering added to the modes' widths. The values by axis within one grain include tunnelling.", "Tunnelling isn't calculated again for the mean values without four-phonon scattering and with one isotope of each element, but is held at 0.40 W/(m K).", "By the fitted force constants, the lowest optical mode at Γ is 51 cm⁻¹, moving the atoms mostly along a, with 54% of its kinetic energy on La, 24% on Se and 12% on Ti; and the lowest mode of the waves that double the cell, at q = (0, 0, 1/2), is 33 cm⁻¹, moving the atoms mostly along b, with 50% of its kinetic energy on La, 30% on Se and 11% on Ti. Under 40 cm⁻¹ the fit can be off by tens of cm⁻¹, and can hide a weak instability. A mode can be low because its atoms are heavy, so these shares needn't show which atom is held most loosely.", "At 300 K its phonons are strongly damped. Heat then also shifts their frequencies, which is left out, and can change the value by a third or more.", "The fitted force constants give no imaginary phonon.", "Its harmonic spectrum, by frozen waves, leaves it unsettled whether any mode is imaginary.", "The remaining notes are on the crystal's structure and ground state.", "At its size, the gap in r²SCAN is typically 20 to 40% too narrow, by our tests, and can be under half the real one."]}, "run_times": {"this_property": ["Drawing of randomly displaced supercells: 1 s on 4 vCPUs (AMD EPYC).", "r²SCAN single point, 88 runs: from 10 s (44 atoms, 12 k-points) to 33 s (55 atoms, 18 k-points) on 16 vCPUs (AMD EPYC), summing to 23 min.", "r²SCAN single point, 44 runs: from 20 s to 37 s (both of those: 33 atoms, 12 k-points) on 4 vCPUs (AMD EPYC), summing to 19 min.", "r²SCAN DFPT permittivity and Born charges with their ground state (11 atoms, 120 k-points, further k-points of its own for the field's response): 46 s on 16 vCPUs (AMD EPYC).", "phono3py and FourPhonon, phonon Boltzmann transport with three-phonon scattering and randomly sampled four-phonon processes, after a fit of force constants to given forces (11 atoms, 810 three-phonon q-points): 5.6 min on 16 vCPUs (AMD EPYC).", "Together these used 9.0 vCPU-hours."]}}